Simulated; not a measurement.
{"formula": "CoAuO2", "space_group": "R-3m", "property": "spin–orbit splittings at the band edges", "method": {"name": "r²SCAN with spin–orbit coupling", "program": "dft", "known_error": "In our tests on 11 semiconductors with no atom heavier than tellurium, r²SCAN's split-off energies were typically 5% under the measured ones (in Carrier and Wei, arXiv:cond-mat/0403409), while its gaps are usually too narrow, and its spin splittings have had only one test against measurement (Sakano et al., arXiv:1205.3005)."}, "notes": ["The bands, and so the gap, were made self-consistent with spin–orbit coupling, with no atom moved.", "The crystal has an inversion, which with time reversal keeps every level twofold, so no band's spins are split.", "Coordinates of k are in the reciprocal axes of the conventional cell.", "The remaining notes are on the crystal's structure and ground state.", "In a compound of low-spin Fe, Co or Ni without moments, the gap in r²SCAN+U can be too wide as well as too narrow.", "With spin–orbit coupling a gap in r²SCAN+U is usually too narrow, so it needn't be nearer the real one than the gap without."], "structure": {"cell": {"a": 2.891, "c": 18.217}, "sites": [["Co", "3a", 0, 0, 0], ["Au", "3b", 0, 0, 0.5], ["O", "6c", 0, 0, 0.3855]], "relaxed_in": "r²SCAN+U (U = 2.3 eV on Co)", "starting_structure": "a calculated one from the Materials Project"}, "values": {"r²SCAN_gap_without_the_coupling_eV": 0.54, "r²SCAN_gap_with_the_coupling_eV": 0.43, "valence_top_at": "zone-boundary point k = (0.5, 0, 0.5)", "conduction_bottom_at": "near k = (0, 0.34, 0.87)", "valence_spin_splitting_meV": 0, "valence_spin_splitting_coefficient_α_eV_Å": 0, "conduction_spin_splitting_meV": 0, "conduction_spin_splitting_coefficient_α_eV_Å": 0}, "ground_state": {"method": "r²SCAN+U", "program": "dft", "energy_above_hull_meV_per_atom": 0, "magnetic_order": "none"}, "notes_on_the_results": {"notes": ["Without the coupling, neither edge is a threefold level that lies clear of the other bands, so no split-off energy is given."]}, "run_times": {"this_property": ["r²SCAN single point, 2 runs (4 atoms): 5 s (256 k-points) and 6 s (1,024 k-points) on 4 vCPUs (AMD EPYC).", "r²SCAN single point with band energies, 5 runs (4 atoms, 578 k-points): from 6 s (bands at 38 k-points) to 8 s (bands at 268 k-points) on 4 vCPUs (AMD EPYC), summing to 34 s.", "r²SCAN+SOC single point with band energies (4 atoms, 432 k-points, with a search for the band edges over many further k-points): 11 s on 4 vCPUs (AMD EPYC).", "Together these used 3.7 vCPU-minutes."]}}